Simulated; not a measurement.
{"formula": "YCuIn", "space_group": "P6_3/mmc", "property": "relaxed structure and formation energy", "method": {"name": "r²SCAN", "program": "dft", "known_error": "On alloys and other crystals with few anions or none in our tests, it missed measured formation enthalpies by 0.05 eV per atom and volumes by 1.5% on average. Its competing phases and elements may have used any of our builds. Put on one zero, their energies agreed within 0.13 meV per atom in nine of ten, but about one magnetic run in fifty ended in another state."}, "notes": ["A learned potential took the relaxation's first steps, and DFT finished it. No distortion of lower symmetry was looked for, except any that an order of spins or orbitals brings, so the crystal may be unstable against one.", "The hull is built from a list of measured and predicted phases of these elements, in the same method. Most of those were relaxed by a learned potential and then loosely by DFT, which in a few left the potential's cell as it was.", "In our tests the cohesive energies of 22 transition metals missed by 0.4 eV per atom on average, and a compound carries its elements' errors in proportion.", "The states at the Fermi level are averaged over about 0.1 eV.", "The formation energy is relative to hcp Y (ferromagnetic in r²SCAN, unlike the real metal; the moments lower that metal by about 40 meV per Y atom), fcc Cu and tetragonal In."], "structure": {"cell": {"a": 4.581, "c": 7.115}, "sites": [["Y", "2a", 0, 0, 0], ["Cu", "2c", "1/3", "2/3", 0.25], ["In", "2d", "1/3", "2/3", 0.75]], "relaxed_in": "r²SCAN", "before_relaxation": {"source": "a calculated one from the Open Quantum Materials Database", "space_group": "P6_3/mmc", "cell": {"a": 4.633, "c": 7.022}, "sites": [["Y", "2a", 0, 0, 0], ["Cu", "2c", "1/3", "2/3", 0.25], ["In", "2d", "1/3", "2/3", 0.75]]}}, "values": {"formation_energy_eV_per_atom": -0.444, "energy_above_hull_meV_per_atom": 56, "cohesive_energy_eV_per_atom": 3.91, "band_gap_eV": 0.0, "states_at_fermi_level_per_eV_per_atom": 0.49, "unenhanced_sommerfeld_coefficient_mJ_per_K2_per_mol_of_atoms": 1.15, "density_g_per_cm3": 6.86, "volume_Å3_per_atom": 21.56, "magnetic_order": "none", "dimensions_of_bonding": 3, "is_polar": false, "nearest_neighbours_Å": {"Cu–In": 2.65, "Y–Cu": 3.19}, "neighbours": {"Y": "6 Cu at 3.19 Å, 6 In at 3.19 Å and 2 Y at 3.56 Å", "Cu": "3 In at 2.65 Å and 6 Y at 3.19 Å", "In": "3 Cu at 2.65 Å and 6 Y at 3.19 Å"}, "lowest_mixture_of_other_formulas": [{"formula": "Y11Cu4In9", "space_group": "Cmmm", "share_of_atoms": 0.462, "formation_energy_eV_per_atom": -0.546, "structure_is_from": "Alexandria"}, {"formula": "YCu4In", "space_group": "F-43m", "share_of_atoms": 0.385, "formation_energy_eV_per_atom": -0.304, "structure_is_from": "the Materials Project"}, {"formula": "Y3In5", "space_group": "Pnma", "share_of_atoms": 0.154, "formation_energy_eV_per_atom": -0.621, "structure_is_from": "the Materials Project"}], "energy_above_that_mixture_meV_per_atom": 21}, "notes_on_the_results": {"notes": ["The crystal lies 56 meV per atom above another structure of this formula, one from the Materials Project in space group P-62m. That structure has a formation energy of −0.500 eV per atom and 20.9 Å³ per atom, and is listed with 9 atoms in its primitive cell. On its own mesh of k-points, that structure's gap is zero in r²SCAN. The Materials Project or the COD lists a sample in that space group.", "No lower state came from starting with parallel or opposed spins."]}, "run_times": {"relaxation_and_ground_state": ["The learned potential PET-MAD, first guess at the structure, which DFT may not use (6 atoms): 9 s on 4 vCPUs (Intel Xeon).", "r²SCAN single point, 10 runs: from 4 s (6 atoms, 100 k-points, spin-polarised) to 18 s (12 atoms, 192 k-points, spin-polarised, light settings) on 4 vCPUs (AMD EPYC), summing to 67 s.", "r²SCAN single point, 3 runs (12 atoms, spin-polarised, light settings): from 7 s (160 k-points) to 11 s (256 k-points) on 16 vCPUs, summing to 28 s.", "r²SCAN relaxation (6 atoms, 384 k-points, 4 steps): 7 s on 4 vCPUs (AMD EPYC).", "r²SCAN single point with band energies (6 atoms, 486 k-points, bands at 138 k-points): 11 s on 4 vCPUs (AMD EPYC).", "Together these used 14 vCPU-minutes."]}}